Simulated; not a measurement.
{"molecule": "LaCl2(SH)", "what": "The cross section and rate for the ionisation of dichloro(sulfanyl)lanthanum by electrons, with its polarisability, in the gas", "formula": "HCl2LaS", "ligands": {"SH": "sulfanyl"}, "about": "Each species is calculated as one molecule in vacuum, in its lowest form found. Molecules are chosen to fill series, and some have never been made.", "series": ["The ions of MCl2(SH), in the gas", "The ions of LaCl2X, in the gas", "The ions of LaCl₃₋ₙ(SH)ₙ, in the gas"], "method": {"structure": "The lowest form found of the neutral, a singlet, from starts that the learned potential OrbMol-v2 proposed. It was relaxed in ωB97X-D3(BJ), in PySCF.", "cross_section": "The binary-encounter-Bethe (BEB) model of Kim and Rudd (Phys. Rev. A 50, 3954), a formula with no fitted constant, on the binding and kinetic energies of Hartree–Fock orbitals from PySCF 2.15.1. Those are in def2-TZVP. The level with the largest share (96%) of the orbital that ωB97X-D3(BJ)'s ion lacks is moved to ωB97M-V's vertical ionisation energy, as is any that lies above that, and the others keep Hartree–Fock's energies, which are often too deep. The rates depend strongly on those levels, so they're rougher than the peak. It's the total over all the ions that a collision gives, but leaves out excitation followed by autoionisation. Orbitals of like energies are listed together. Atoms beyond Ne have that basis uncontracted, and SBKJC core potentials, after Huo and Kim (Chem. Phys. Lett. 319, 576). Ionisation from those cores is left out.", "on_G₀W₀'s_levels": "The same sum, on ωB97X-D3(BJ)'s orbitals in that basis, with their binding energies from PySCF's G₀W₀ (density-fitted, by analytic continuation), and with no level moved. Each estimates a band of the photoelectron spectrum, without spin–orbit coupling, though beyond about 20 eV a real band often breaks up into satellites. Levels that DFT puts deeper than 40 eV only keep DFT's energies, and are marked so. A level's make-up is Löwdin's, in the free atoms' orbitals.", "dipole_and_polarisability": "ωB97M-V without its VV10 term, in PySCF, with all electrons in x2c-TZVPPall and diffuse functions. The polarisability is the electronic part alone, from the dipole in small static fields."}, "checks_against_measurements": ["On 1 measured peak cross section of a transition metal's compound, BEB on Hartree–Fock's levels is off by 0.30 Å² (2.0%), but that is too few to judge. BEB on G₀W₀'s levels is off by 9.7%.", "The rates, and the cross sections away from the peak, aren't checked.", "On 23 measured first photoelectron bands of transition metals' compounds (mostly closed shells), G₀W₀ is off by a mean of 0.25 eV (2.6%) and at most 0.7 eV, which passes the limit of 5% that was set beforehand. Their deeper levels aren't checked.", "On 16 measured polarisabilities (of hydrides, halides, three metallocenes and OsO4), ωB97M-V is off by a mean of 0.31 Å³ (3.6%), which passes the limit of 6% that was set beforehand, as do its trends. It had no case like this one, so this counts as unchecked."], "vertical_ionisation_energy_eV": {"ωB97M-V": 9.81, "PBE0-D3(BJ)": 9.71, "r²SCAN-D4": 9.55, "B2GP-PLYP-D3(BJ)": 9.75, "CCSD(T)": 9.84}, "Hartree–Fock_orbitals_[binding_eV,kinetic_eV,electrons]": [[10.3, 16.6, 2, "moved to the ionisation energy"], [10.7, 20.6, 2], [12.2, 22.7, 4], [12.4, 21.4, 4], [12.7, 23.5, 2], [13.2, 23.0, 2], [14.5, 18.0, 2], [24.9, 14.6, 2], [27.0, 21.0, 2], [28.0, 17.0, 2], [29.5, 24.4, 2], [30.5, 18.6, 4], [50.2, 17.0, 2]], "BEB_cross_section_Å²": {"10 eV": 0.0363, "12 eV": 0.624, "15 eV": 3.02, "20 eV": 6.92, "30 eV": 11.4, "50 eV": 14.8, "70 eV": 15.2, "100 eV": 14.4, "200 eV": 11.0, "500 eV": 6.22, "1000 eV": 3.71}, "its_peak": {"eV": 66, "Å²": 15.2}, "BEB_rate_coefficient_for_Maxwellian_electrons_m³_per_s": {"kT = 2 eV": {"value": 4.5e-16, "with_the_methods'_highest_and_lowest_ionisation_energies": [4.4e-16, 4.8e-16]}, "kT = 3 eV": {"value": 3.8e-15, "with_the_methods'_highest_and_lowest_ionisation_energies": [3.7e-15, 3.9e-15]}, "kT = 5 eV": {"value": 2.4e-14, "with_the_methods'_highest_and_lowest_ionisation_energies": [2.4e-14, 2.5e-14]}, "kT = 10 eV": {"value": 1.2e-13, "with_the_methods'_highest_and_lowest_ionisation_energies": [1.2e-13, 1.2e-13]}}, "on_G₀W₀'s_levels": {"G₀W₀_levels_[binding_eV,kinetic_eV,electrons,make-up]": [[9.9, 16.9, 2, "88% S 3p"], [10.1, 20.9, 2, "78% S 3p"], [11.4, 22.9, 4, "96% Cl 3p"], [11.7, 21.5, 4, "86% Cl 3p"], [11.9, 23.5, 2, "84% Cl 3p"], [12.3, 23.0, 2, "86% Cl 3p"], [13.8, 18.1, 2, "55% S 3p, 24% H 1s"], [21.4, 14.0, 2, "66% S 3s"], [23.2, 18.9, 2, "77% Cl 3s"], [23.7, 15.9, 2, "81% Cl 3s"], [27.3, 24.5, 2, "99% La 5p"], [27.4, 20.8, 4, "82% La 5p"], [45.4, 17.3, 2, "98% La 5s", "DFT's"]], "BEB_cross_section_Å²": {"10 eV": 0.0237, "12 eV": 0.92, "15 eV": 3.92, "20 eV": 8.1, "30 eV": 13.1, "50 eV": 16.7, "70 eV": 17.0, "100 eV": 16.0, "200 eV": 12.0, "500 eV": 6.77, "1000 eV": 4.03}, "its_peak": {"eV": 64, "Å²": 17.0}, "BEB_rate_coefficient_for_Maxwellian_electrons_m³_per_s": {"kT = 2 eV": 5.8e-16, "kT = 3 eV": 4.7e-15, "kT = 5 eV": 2.9e-14, "kT = 10 eV": 1.4e-13}, "agreement": "Its first level, at 9.87 eV, is 1% above ωB97M-V's vertical ionisation energy. Its peak is 12% above that on Hartree–Fock's levels, and its rate at kT = 3 eV is 25% above theirs."}, "in_ωB97M-V": {"dipole_moment_D": 0.89, "mean_polarisability_Å³": 14.5}, "atoms_in_ωB97X-D3(BJ)_Å": "La 0.000 0.000 0.000; Cl -0.982 1.570 -1.824; Cl 2.481 -0.774 0.096; S -1.616 -0.536 2.066; H -2.599 0.169 1.480", "run_times": ["ωB97X-D3(BJ) relaxations of a neutral species, with its vibrations, and its single points in four functionals and with spin–orbit coupling, and its ions at that structure, its Hartree–Fock orbitals and its dipole in small fields, in PySCF (5 atoms): 454 s on 4 vCPUs (AMD EPYC).", "ωB97X-D3(BJ) single points of a neutral and its cation, with the neutral's Hartree–Fock orbitals and G0W0 levels, in PySCF (5 atoms): 51 s on 4 vCPUs (AMD EPYC)."]}